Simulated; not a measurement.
{"formula": "BaMn2Ga9", "space_group": "P6/mmm", "property": "orbital make-up of the electronic states", "method": {"name": "r²SCAN, with Löwdin's projections of the states", "program": "our DFT code", "known_error": "In our tests on 61 crystals, our DFT code and VASP agreed within 0.05 eV on a centre and 1 point on a share nine times in ten, but another choice of orbitals often changes a share by 10 to 60% of itself, and typically moves a centre by 0.1 eV, or by 0.3 for an early metal's d and 0.7 for a metal's p."}, "notes": ["Our DFT code projects the states on free atoms' orbitals, made orthogonal by Löwdin's method, and our own script averages over energy, so counts and shares are approximate.", "A shell's centre is the mean energy of the middle 80% of its filled states, over all its element's atoms, and its marks are the means around their 10% and 90% points. Its count includes its share of the bonds, so a formally empty shell has one too.", "Energies are from the Fermi level, and states are counted down to −12 eV, or −17 for Ba 5p, Ga 4s and Ga 4p. A shell may have gaps between its marks, so its centre is a mean and needn't be a level. Weight in a distant band can pull a mark far out, and the centre too.", "Densities of states are of both spins, and are converged to about 5%, except beside narrow peaks and in dips. Those at the Fermi level are averaged over about 0.1 eV, so beside a steep edge they take in its tail.", "The rest of the states lies in shells that aren't named, such as most elements' outer s, or in no orbital, as between the atoms. Most metals' empty p shells aren't projected on, so their neighbours' counts and shares take in part of that weight.", "The empty d shell of Ba is projected on for the shares, and not for the counts.", "The d shell of Ba is wide enough to take in part of the neighbours' states, so its weight at the Fermi level can be too high.", "These states are calculated without spin–orbit coupling, which would split Ba 5p.", "The remaining notes are on the crystal's structure and ground state.", "r²SCAN can give a metal moments that are too large, or that the real one lacks, and can choose the wrong order."], "values": {"filled_shells": {"Ba 5p": {"electrons_per_atom": 5.9, "centre_eV": -13.95, "lower_mark_eV": -14.2, "upper_mark_eV": -13.2}, "Mn 3d": {"electrons_per_atom": 5.9, "centre_eV": -2.29, "lower_mark_eV": -4.2, "upper_mark_eV": -0.6}, "Ga 4s": {"electrons_per_atom": 1.2, "centre_eV": -5.95, "lower_mark_eV": -9.6, "upper_mark_eV": -2.0}, "Ga 4p": {"electrons_per_atom": 2.1, "centre_eV": -3.48, "lower_mark_eV": -8.5, "upper_mark_eV": -0.7}}, "states_at_the_fermi_level_per_eV_per_atom": 0.42, "mean_states_per_eV_per_atom_in_ranges_from_the_fermi_level": {"−1.5 to 0 eV": 0.52, "−0.3 to 0 eV": 0.33, "0 to 0.3 eV": 0.32, "0 to 1.5 eV": 0.37}, "shares_at_the_fermi_level_percent": {"Ga 4p": 47, "Mn 3d": 38, "Ga 4s": 8, "Ba 5d": 4, "the rest": 3}, "states_at_the_fermi_level_per_eV_per_atom_of_its_element": {"Ba 5d": 0.19, "Mn 3d": 0.96, "Ga 4s": 0.046, "Ga 4p": 0.26}}, "structure": {"cell": {"a": 8.14, "c": 3.932}, "sites": [["Ba", "1a", 0, 0, 0], ["Mn", "2c", "1/3", "2/3", 0], ["Ga", "3f", 0.5, 0, 0], ["Ga", "6m", 0.2098, 0.4196, 0.5]], "relaxed_in": "r²SCAN", "starting_structure": "a calculated one, made by putting other elements into a structure from the Materials Project or the Crystallography Open Database and relaxing it with the learned potential PET-OMat"}, "ground_state": {"method": "r²SCAN", "program": "our DFT code", "energy_above_hull_meV_per_atom": 86, "magnetic_order": "antiferromagnetic"}, "notes_on_the_results": {"notes": ["Within 1.5 eV of the Fermi level the density of states, per eV and atom and averaged over about 0.1 eV, is highest (0.66) at −1.05 eV. Within 1.5 eV of the Fermi level it is lowest (0.21) at +0.35 eV."]}, "run_times": {"this_property": ["Our DFT code, r²SCAN single point with density of states, 2 runs (12 atoms, 225 k-points, 1,700-point k-mesh for the density of states, spin-polarised): 74 to 78 s each on 16 vCPUs (AMD EPYC).", "Of these, the runs added for the analysis of the shells (methods run: r²SCAN) used 21 vCPU-minutes.", "Of these, the runs added for the analysis of the Fermi level (methods run: r²SCAN) used 20 vCPU-minutes.", "A calculation may also rest on runs that weren't added for it."]}}